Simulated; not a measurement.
{"formula": "Ba3Nb2S7", "space_group": "I4/mmm", "property": "plasma frequency and Fermi velocity", "method": {"name": "r²SCAN+rVV10", "program": "The DFT code and BoltzTraP2 26.3.1", "known_error": "In our tests on 28 metals, its plasma frequencies missed the measured ones by 13% in the median and were mostly too high, most of all in the magnets Fe and FeSn, at 1.7 and 2.6 times the measured."}, "notes": ["BoltzTraP2 interpolated the bands from 198 irreducible k-points. The sums over the Fermi surface are at 300 K, without spin–orbit coupling. The plasma frequency is Drude's, unscreened. All electrons are taken to have one mean free path λ, which isn't calculated. Correlations that make electrons heavier are left out."], "structure": {"cell": {"a": 4.822, "c": 25.423}, "sites": [["Ba", "2a", 0, 0, 0], ["Ba", "4e", 0, 0, 0.1831], ["Nb", "4e", 0, 0, 0.4042], ["S", "2b", 0, 0, 0.5], ["S", "4e", 0, 0, 0.3042], ["S", "8g", 0, 0.5, 0.0956]], "relaxed_in": "r²SCAN+rVV10", "starting_structure": "a calculated one from the Alexandria database"}, "values": {"plasma_frequency_eV": 2.99, "rms_fermi_velocity_1e5_m_per_s": 6.15, "resistivity_times_mean_free_path_1e-16_ohm_m2": 34.4, "lowest_plasma_frequency_eV": 0.41, "highest_plasma_frequency_eV": 3.65, "resistivity_times_mean_free_path_along_best_axis_1e-16_ohm_m2": 23.1, "resistivity_times_mean_free_path_along_worst_axis_1e-16_ohm_m2": null}, "ground_state": {"method": "r²SCAN+rVV10", "program": "dft", "energy_above_hull_meV_per_atom": 16, "magnetic_order": "none"}, "notes_on_the_results": {"notes": ["The plasma frequency is 3.65 eV in the ab plane and 0.41 along c, with a root mean square of 2.99. On their own k-mesh, these sums have 0.22 states per eV and atom at the Fermi level.", "The resistivity times λ is 23.1 × 10⁻¹⁶ Ω m² in the ab plane and 1500 along c, with a harmonic mean of 34.4. A product of over 999 isn't given as a value, since it is only rough, and the k-mesh's noise can make it far too low."]}, "run_times": {"this_property": ["r²SCAN+rVV10 single point with band energies, 5 runs (12 atoms, 144 k-points): from 9 s (bands at 35 k-points) to 31 s (bands at 320 k-points) on 16 vCPUs (AMD EPYC), summing to 89 s.", "BoltzTraP2, band interpolation and Boltzmann transport, 3 runs (12 atoms, 4 bands): from 3 s (35 irreducible k-points) to 4 s (87 irreducible k-points) on 4 vCPUs (Intel Xeon), summing to 10 s.", "Together these used 24 vCPU-minutes."]}}